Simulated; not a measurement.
{"formula": "SrCd3Ti4O12", "space_group": "Im-3", "property": "relaxed structure and formation energy", "method": {"name": "r²SCAN", "program": "dft", "known_error": "On oxides and halides in our tests, it missed measured formation enthalpies by 0.07 eV per atom and volumes by 1% on average. Its competing phases and elements may have used any of our builds. Put on one zero, their energies agreed within 0.13 meV per atom in nine of ten, but about one magnetic run in fifty ended in another state."}, "notes": ["A learned potential took the relaxation's first steps, and DFT finished it. No distortion of lower symmetry was looked for, except any that an order of spins or orbitals brings, so the crystal may be unstable against one.", "The hull is built from a list of measured and predicted phases of these elements, in the same method. Most of those were relaxed by a learned potential and then loosely by DFT, which in a few left the potential's cell as it was.", "In our tests the cohesive energies of 22 transition metals missed by 0.4 eV per atom on average, and a compound carries its elements' errors in proportion.", "The formation energy is relative to fcc Sr (ferromagnetic in r²SCAN, unlike the real metal; the moments lower that metal by about 8 meV per Sr atom), hcp Cd, ω-Ti (lower in r²SCAN than its usual form) and O₂ molecules.", "Our list of phases has no other structure of this formula, so none was compared.", "The gap in r²SCAN is typically 20 to 30% too narrow, by our tests."], "values": {"formation_energy_eV_per_atom": -2.759, "energy_above_hull_meV_per_atom": 15, "cohesive_energy_eV_per_atom": 5.65, "band_gap_eV": 2.52, "gap_is_direct": true, "least_direct_gap_eV": 2.52, "density_g_per_cm3": 5.98, "volume_Å3_per_atom": 11.22, "magnetic_order": "none", "dimensions_of_bonding": 3, "is_polar": false, "nearest_neighbours_Å": {"Ti–O": 1.97, "Cd–O": 2.26, "Sr–O": 2.7}, "neighbours": {"Sr": "12 O at 2.70 Å [SrO₁₂ icosahedron]", "Cd": "8 O (4 at 2.26 and 4 at 2.79 Å) [distorted CdO₈ cube; 4 more O at 3.16 Å]", "Ti": "6 O at 1.97 Å [TiO₆ octahedron]", "O": "2 Ti at 1.97 Å (153° apart), 2 Cd at 2.26 and 2.79 Å and 1 Sr at 2.70 Å"}, "shortest_distances_of_other_pairs_Å": {"Sr–Ti": 3.32, "Cd–Ti": 3.32, "Sr–Cd": 3.83, "Cd–Cd": 3.83, "Ti–Ti": 3.83}, "lowest_mixture_of_other_formulas": [{"formula": "CdTiO3", "space_group": "R-3", "share_of_atoms": 0.75, "formation_energy_eV_per_atom": -2.547, "structure_is_from": "the Materials Project"}, {"formula": "SrTiO3", "space_group": "I4/mcm", "share_of_atoms": 0.25, "formation_energy_eV_per_atom": -3.454, "structure_is_from": "the Materials Project"}], "energy_above_that_mixture_meV_per_atom": 15}, "structure": {"cell": {"a": 7.657}, "sites": [["Sr", "2a", 0, 0, 0], ["Cd", "6b", 0, 0.5, 0.5], ["Ti", "8c", 0.25, 0.25, 0.25], ["O", "24g", 0, 0.2042, 0.2874]], "relaxed_in": "r²SCAN", "before_relaxation": {"source": "a calculated one from the Open Quantum Materials Database", "space_group": "Im-3", "cell": {"a": 7.683}, "sites": [["Sr", "2a", 0, 0, 0], ["Cd", "6b", 0, 0.5, 0.5], ["Ti", "8c", 0.25, 0.25, 0.25], ["O", "24g", 0, 0.2034, 0.2874]]}}, "notes_on_the_results": {"notes": ["Through its 12 O, Sr shares faces with 8 Ti, edges with 6 Cd, and corners with 12 Cd. Through its 8 O, Cd shares edges with 2 Sr, 4 Cd and 8 Ti, and corners with 4 Sr. Through its 6 O, Ti shares faces with 2 Sr, edges with 6 Cd, and corners with 6 Ti (Ti–O–Ti 153°).", "No moments survive from a start with parallel spins.", "The band gap is direct, at H."]}, "run_times": {"relaxation_and_ground_state": ["The learned potential PET-MAD, first guess at the structure, which DFT may not use (20 atoms): 11 s on 4 vCPUs (AMD EPYC).", "r²SCAN single point, 2 runs (20 atoms): 13 s (6×6×6 k-mesh) and 17 s (4×4×4 k-mesh, spin-polarised) on 4 vCPUs (Intel Xeon).", "r²SCAN relaxation (20 atoms, 4×4×4 k-mesh, 5 steps): 17 s on 4 vCPUs (Intel Xeon).", "r²SCAN single point with band energies, 2 runs (20 atoms, 4×4×4 k-mesh): 12 s (bands at 4 k-points) and 23 s (bands at 23 k-points) on 4 vCPUs (Intel Xeon).", "Together these used 6.2 vCPU-minutes."]}}